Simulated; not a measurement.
{"property": "XPS core-level shifts at a defect", "host": "β-Si₃N₄", "formula": "Si3N4", "space_group": "P6_3/m", "defect": "Mg on a site of Si next to a vacancy of N", "symbol": "Mg_Si–v_N(-1)", "charge": -1, "series": ["Core-level shifts of Mg in β-Si₃N₄", "Core-level shifts of the host's atoms around a guest on a site of Si next to a vacancy of N in β-Si₃N₄"], "method": "Every value is calculated by DFT, and not measured, in the plane-wave PAW program VASP 6.6.1. The cell has 168 sites, on a lattice from r²SCAN in our DFT code, with one mean-value k-point, a cutoff of 410 eV and the PAW files Mg_GW, N and Si_GW. The start is the lowest state of this charge in an earlier search of many sites, shapes and spins, in r²SCAN and HSE06. Its relaxation is in the meta-GGA r²SCAN, as a closed shell. That state's bonds, charges and core levels are used to choose at most three atoms, within 5.5 Å of the defect. On that structure, r²SCAN, the screened hybrid HSE06 and the GGA PBEsol give each one's binding energy as the difference of two total energies (ΔSCF), without and with a whole core hole. Its electron leaves the cell, the valence electrons relax, and the atoms and the other core electrons are held. The hole has no spin, and there is no spin–orbit coupling. Such an energy holds a constant of the PAW file, so only its shift is given, from a reference in the same supercell. Our own code aligns each cell with the perfect one by its far atoms' core levels, and takes out the potential of a charged defect's images, as Kumagai and Oba's point charges (Phys. Rev. B 89, 195205) in the crystal's calculated static permittivity. Bader charges are from critic2, with the smooth valence density summed in the whole density's basins, so they can differ from all-electron ones. The warm-ups start from neutral atoms' density, which in a charged cell draws a harmless warning from VASP's mixer (BRMIX).", "definitions": "A positive shift is to a higher binding energy. It's that between two peaks of one sample, with one Fermi level, in the limit of few defects. A defect that moves the Fermi level also moves all the peaks together, which isn't counted. A charged defect's own potential is counted, with no screening by free carriers or by a nearby defect of the other sign. The initial-state part is from the Kohn–Sham core level in the ground state, and the screening part is the rest, which is negative where the electrons screen the hole better than at the reference. The final state is the one that an SCF with a closed shell reached, and there are no satellites, widths or intensities. Few atoms lie beside a dilute defect, so a shift doesn't show that its peak could be seen. A small v is a vacancy.", "lab_check": "This method missed its lab check, whose mark was a mean miss of 25%. On 36 shifts of a host's atom with one or two known bonds changed, r²SCAN's mean miss was 0.63 eV, or 56% of the measured shifts' mean size (59% in HSE06 and 52% in PBEsol). Of the 34 that were measured at 0.3 eV or more, it gave 33 the right sign and 1 almost no shift, but it gave the smaller shift of Si–H in silicon the wrong sign. All are lines of O, C, Si, Ge or As, so no metal's line was checked, and none was measured at a lone defect in a bulk crystal. They are of the same bond at a surface, at an interface or in a film, where its strain, screening and charge differ. Our shift was too large in 13 of the 14 where our defect was charged (mostly O–H), and too small in 15 of the 22 where it was neutral. On 6 shifts between two forms of a guest, mostly in heavily doped or implanted samples, r²SCAN's mean miss was 2.55 eV (89%), with every sign right. Most of that miss is from two shifts in SiO₂ between forms of opposite charge, which it made about 2.5 times too large.", "known_error": "In our tests in r²SCAN, a cell about twice as large moved 35 shifts at 16 charged defects by a mean 0.02 eV (1.5% of their mean size) and at most 0.08, and 12 shifts at 6 neutral ones by a mean 0.04 eV (6%) and at most 0.15, at a deep defect in silicon. A cutoff of 600 eV with harder PAW files for the light elements moved 20 shifts by a mean 0.01 eV (0.7%). Like atoms' core levels in the perfect cells differ by up to 0.04 eV, and mostly by under 0.01, so a shift of under 0.1 eV means little. Searching 61 defects again, with three times the random moves, found a lower state at 7 of their 183 stable charges (4%).", "notes": ["Any electrons in the empty site are counted in its neighbours' Bader charges, and can be shared out unevenly among like atoms, so only their sum is reliable.", "In our test on one pair of gas molecules, the frozen core of this PAW file for Mg made the Mg 2p shift 13% larger than all-electron ΔSCF's in PySCF.", "In our tests on a few gas molecules, the frozen core of this PAW file for Si made Si 2p shifts about 10% larger than all-electron ΔSCF's in PySCF with bonds to F or Cl, and about 20% with bonds to O."], "lines": [{"line": "Mg 2p", "atom": "Mg1", "which": "the defect's own Mg", "neighbours_in_r²SCAN": "3 N at 1.94 to 1.95 Å", "Bader_charge_in_r²SCAN_e": 1.61, "against": "the line of Mg_Si(-2) in the same crystal", "shift_eV": {"r²SCAN": 1.5, "HSE06": 1.54, "PBEsol": 1.42}, "agreement_between_methods": "The three methods agree on the sign. They span 0.12 eV, or 8% of their mean size.", "parts_in_r²SCAN_eV": {"initial_state": 1.6, "screening": -0.1}, "alignment_and_images_included_in_r²SCAN_eV": 0.39, "reference_sites_in_r²SCAN": [{"neighbours": "4 N at 1.94 to 1.95 Å", "Bader_charge_e": 1.61}]}, {"line": "N 1s", "atom": "N5", "which": "the N whose bonds the defect changes most, or one of several such, which is on or near a site of its own, 1.9 Å from the nearest part of the defect", "neighbours_in_r²SCAN": "2 Si at 1.65 to 1.66 Å and 1 Mg at 1.94 Å", "Bader_charge_in_r²SCAN_e": -2.29, "against": "the line of N on the same kind of site in the perfect crystal", "shift_eV": {"r²SCAN": -2.15, "HSE06": -2.17, "PBEsol": -2.06}, "shift_from_the_mean_line_of_all_its_sites_eV": {"r²SCAN": -2.05, "HSE06": -2.07, "PBEsol": -1.96}, "agreement_between_methods": "The three methods agree on the sign. They span 0.11 eV, or 5% of their mean size.", "parts_in_r²SCAN_eV": {"initial_state": -2.14, "screening": -0.01}, "alignment_and_images_included_in_r²SCAN_eV": -0.48, "reference_sites_in_r²SCAN": [{"is_this_atom's": true, "share": 0.75, "neighbours": "3 Si at 1.73 to 1.74 Å", "Bader_charge_e": -2.31, "shift_from_the_mean_eV": 0.1}, {"share": 0.25, "neighbours": "3 Si at 1.73 Å", "Bader_charge_e": -2.31, "shift_from_the_mean_eV": -0.3}]}, {"line": "Si 2p", "atom": "Si2", "which": "the Si whose bonds the defect changes most, or one of several such, which is on or near a site of its own, 1.6 Å from the nearest part of the defect", "neighbours_in_r²SCAN": "3 N at 1.74 to 1.77 Å", "Bader_charge_in_r²SCAN_e": 2.23, "against": "the line of Si in the perfect crystal", "shift_eV": {"r²SCAN": -0.56, "HSE06": -0.47, "PBEsol": -0.5}, "agreement_between_methods": "The three methods agree on the sign. They span 0.09 eV, or 18% of their mean size.", "parts_in_r²SCAN_eV": {"initial_state": 0.01, "screening": -0.57}, "alignment_and_images_included_in_r²SCAN_eV": -0.48, "reference_sites_in_r²SCAN": [{"neighbours": "4 N at 1.73 to 1.74 Å", "Bader_charge_e": 3.08}]}], "structure_in_r²SCAN": {"shape": "One Mg lies on a 4-fold site of Si, with 3 N at 1.94 to 1.95 Å. A 3-fold site of N is empty, 1.63 Å from the Mg. The empty site of N is of kind 2 of 2, which has 3 Si at 1.73 Å in the perfect crystal.", "largest_force_eV_per_Å": 0.02, "triplet_above_the_closed_shell_at_this_structure_and_k_point_eV": 3.29, "nearest_and_most_shifted_atoms": {"columns": "atom, x, y and z (Å from the defect's middle), Bader charge (e), and initial-state shift (eV; Mg 2p, N 1s and Si 2p) from its own site in the perfect crystal, or for one of the defect's own atoms from its reference", "rows": ["Mg1 -0.616 0.531 0.000 +1.61 +1.60", "Si2 2.160 0.029 -0.003 +2.23 +0.01", "Si3 0.465 -2.187 0.001 +2.27 -0.01", "N4 -0.721 1.564 1.634 -2.29 -2.14", "N5 -0.720 1.564 -1.635 -2.29 -2.14", "N6 -2.203 -0.604 0.000 -2.27 -1.89", "N7 1.953 1.786 -0.001 -2.30 +0.03", "N8 -0.372 -2.714 -1.439 -2.30 -0.19", "N9 -0.372 -2.715 1.440 -2.30 -0.19", "N10 2.016 -2.971 0.003 -2.31 -0.21", "N11 3.027 -0.344 1.456 -2.31 -0.15", "N12 3.029 -0.343 -1.461 -2.31 -0.15", "N13 0.610 -0.520 2.869 -2.32 -0.29", "N14 0.612 -0.520 -2.873 -2.32 -0.29", "Si15 -0.786 0.548 2.930 +3.09 -1.05", "Si16 -0.785 0.548 -2.931 +3.09 -1.05", "Si17 -0.968 3.196 -1.483 +3.08 -1.01", "Si18 -0.967 3.196 1.485 +3.08 -1.01", "Si19 -2.963 -1.009 1.432 +3.08 -0.95"]}, "references": {"Mg_Si(-2)": "One Mg lies on a 4-fold site of Si, with 4 N at 1.94 to 1.95 Å."}, "primitive_cell_Å": ["0.0000 0.0000 -2.9061", "3.8027 -6.5865 0.0000", "-7.6055 0.0000 0.0000"], "supercell_matrix": [[0, 2, 1], [0, 1, -1], [-4, -1, 0]], "nearest_image_Å": 13.2}, "run_times": ["r²SCAN relaxation in VASP, with core levels and a triplet's single point, 2 runs (167 to 168 atoms): 539 to 904 s each on 16 vCPUs (AMD EPYC, Intel Xeon).", "r²SCAN relaxation of the perfect cell in VASP, with core levels and Bader charges (168 atoms): 447 s on 16 vCPUs (AMD EPYC).", "r²SCAN single point in VASP, and its Bader charges in critic2, 3 runs (167 to 168 atoms): 210 to 265 s each on 16 vCPUs (AMD EPYC, Intel Xeon).", "r²SCAN single points without a core hole and with each, in VASP, from a semilocal warm-up, 4 runs (167 to 168 atoms): 382 to 1,512 s each on 16 vCPUs (AMD EPYC, Intel Xeon).", "HSE06 single point without a core hole, in VASP, from a semilocal warm-up, 3 runs (167 to 168 atoms): 684 to 912 s each on 16 vCPUs (AMD EPYC, Intel Xeon).", "HSE06 single point with a core hole, in VASP, from a semilocal warm-up, 7 runs (167 to 168 atoms): 758 to 1,408 s each on 16 vCPUs (AMD EPYC, Intel Xeon).", "PBEsol single points without a core hole and with each, in VASP, from a semilocal warm-up, 4 runs (167 to 168 atoms): 148 to 685 s each on 16 vCPUs (AMD EPYC, Intel Xeon).", "PBEsol single point without a core hole, in VASP, from a semilocal warm-up (168 atoms): 168 s on 16 vCPUs (AMD EPYC)."]}